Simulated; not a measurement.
{"material": "amorphous Ta₇₄Zr₂₁Si₅ oxide", "family": "optical oxide films and glasses", "design": {"base": "Ta", "second": "Si", "second_percent": 5, "third": "Zr", "third_percent": 21, "fourth": null, "fourth_percent": 0}, "nominal_atomic_percent": {"O": 70.33, "Si": 1.48, "Ta": 21.96, "Zr": 6.23}, "method": "One cell of this glass, which learned potentials quenched from the melt and DFT then relaxed. One cell's values scatter about the glass's. Springs kept the hot anions from pairing. So fast a quench leaves more disorder than a real glass has, and the composition may really crystallise or unmix. VASP then calculated the cells in r²SCAN+rVV10 at one k-point, without spin. A cell counts as relaxed if no force is over 0.15 eV/Å. A learned potential proposes how the ions follow a strain or a field, and directions in which it slides are pinned. That can leave one cell's modulus a fifth too high. The moduli are Voigt's averages, an upper bound. Neighbours are counted within 1.32 times the cation's usual distance to its three nearest anions, and their means are over the cations. The mean bond length averages each kind of bond's median. The formation energy is from the elements' crystals and molecules, whose runs had their own cutoff and k-meshes, with no correction. The electrons' responses are plain r²SCAN's. The spectrum is of independent electrons on a finer mesh, with the empty bands raised by HSE06's shift. Tauc's line is fitted where α is 30,000 to 200,000 per cm, and no gap is given where it ends well below the cells' lowest transitions. The index is at 633 nm, from ε∞ in a finite field, with that spectrum's dispersion.", "check_against_measurements": {"summary": "Against measurements on dense films and bulk glasses of oxides and oxynitrides, this method's mean error, and its root-mean-square error in a change, were: density 1% low and 5% (45 cases); Young's modulus 18% low and 21% (29 cases); index 1% high and 3% (34 cases); dielectric constant κ 3% low and 37% (76 cases); Tauc gap 13% low and 23% (31 cases, and 1 with no value). Over amorphous materials of all sorts, they were 1% high and 2% for 50 bond lengths, and 1% high and 13% for 53 coordination numbers. No formation energy or thermal conductivity was compared.", "properties": {"density": {"bar": "met", "least_change_taken_as_resolved": "12%"}, "Young's modulus": {"bar": "missed, with an error in a change of 21% (23% among films), against a bar of 11% and 64% for predicting no change", "least_change_taken_as_resolved": "26%"}, "refractive index": {"bar": "missed, with an error in a change of 4.1% among films, against a bar of 3.5% and 19% for predicting no change", "least_change_taken_as_resolved": "7%"}, "dielectric constant κ": {"bar": "missed, with an error in a change of 37% (45% among films), against a bar of 15% and 90% for predicting no change", "least_change_taken_as_resolved": "57%"}, "Tauc gap": {"bar": "missed, with an error in a change of 23%, against a bar of 9% and 39% for predicting no change", "least_change_taken_as_resolved": "26%"}, "mean bond length": {"bar": "missed, with an error in a change of 2.7% among films, against a bar of 2% and 22% for predicting no change", "least_change_taken_as_resolved": "4%"}, "mean coordination number": {"bar": "missed, with an error in a change of 13% (15% among films), against a bar of 10% and 69% for predicting no change", "least_change_taken_as_resolved": "17%"}}}, "atoms_in_the_cell": {"O": 69, "Si": 1, "Ta": 22, "Zr": 6}, "density_g_per_cm3": 6.966, "youngs_modulus_gpa": 98.886, "mean_coordination": 5.793, "mean_bond_length_angstrom": 1.993, "formation_energy_ev_per_atom": -3.129, "bulk_modulus_gpa": 77.9, "shear_modulus_gpa": 38.374, "failures": [], "structure_from_the_learned_potential": {"cubic_cell_side_angstrom": 11.164, "positions_angstrom": {"O": [[8.192, 7.864, 6.319], [8.38, 6.398, 0.574], [10.834, 10.502, 3.356], [9.325, 0.779, 1.02], [7.093, 2.37, 2.409], [10.468, 3.73, 5.707], [5.015, 6.213, 4.264], [5.866, 8.434, 5.267], [8.204, 5.168, 5.746], [6.337, 0.194, 5.554], [10.884, 1.131, 9.16], [11.135, 6.168, 6.901], [9.121, 3.596, 10.139], [4.595, 10.397, 8.945], [10.538, 7.213, 2.697], [2.643, 5.818, 6.034], [1.833, 0.684, 4.083], [4.161, 9.819, 1.175], [5.582, 6.051, 6.572], [3.966, 0.774, 6.789], [5.434, 4.74, 1.006], [0.329, 9.697, 0.179], [5.655, 6.751, 9.112], [2.101, 0.062, 1.447], [2.249, 2.907, 2.552], [0.785, 3.986, 9.296], [2.843, 1.902, 9.006], [0.944, 5.215, 1.46], [6.392, 9.183, 7.808], [5.318, 3.346, 9.388], [8.025, 2.115, 4.888], [3.778, 8.163, 7.272], [6.783, 2.813, 11.103], [8.957, 9.152, 1.738], [10.944, 2.083, 3.377], [8.179, 1.214, 9.932], [6.746, 3.525, 7.209], [3.427, 6.059, 2.212], [9.761, 4.493, 2.553], [3.06, 3.882, 10.651], [1.008, 4.941, 4.013], [10.708, 9.15, 7.798], [4.224, 3.463, 7.211], [1.827, 8.175, 1.454], [6.414, 1.277, 8.179], [7.138, 5.486, 3.079], [6.366, 0.042, 11.071], [8.977, 2.609, 7.779], [6.92, 11.064, 2.345], [1.432, 10.953, 7.341], [8.406, 9.873, 4.599], [2.182, 10.581, 9.923], [8.325, 7.473, 3.691], [0.151, 2.701, 0.651], [5.466, 2.585, 4.859], [6.408, 8.744, 10.361], [10.697, 0.668, 5.627], [1.663, 3.549, 6.978], [5.919, 7.643, 1.769], [3.622, 5.38, 8.603], [3.4, 8.337, 10.259], [10.564, 8.258, 5.235], [8.432, 10.624, 7.387], [2.686, 7.768, 4.293], [4.287, 1.842, 1.097], [8.816, 9.783, 10.084], [7.212, 4.948, 9.17], [9.066, 7.124, 8.724], [4.64, 0.695, 3.414]], "Si": [[0.191, 0.713, 4.14]], "Ta": [[9.951, 7.664, 7.081], [5.319, 2.001, 6.658], [0.885, 4.842, 5.908], [10.751, 2.775, 10.045], [4.674, 8.467, 8.927], [2.628, 3.766, 8.686], [8.669, 3.378, 6.065], [2.901, 0.16, 8.361], [9.779, 10.173, 0.435], [5.247, 6.047, 2.349], [7.491, 1.282, 0.856], [7.473, 2.854, 9.132], [8.891, 6.103, 2.345], [5.464, 4.995, 8.095], [4.713, 3.299, 0.073], [6.457, 1.274, 3.834], [2.379, 9.594, 0.381], [3.823, 7.161, 5.577], [7.135, 9.669, 6.063], [0.443, 3.625, 2.329], [9.772, 8.927, 3.684], [2.992, 1.172, 2.62]], "Zr": [[7.591, 6.863, 9.934], [6.02, 9.568, 1.152], [7.114, 10.641, 9.137], [1.552, 6.692, 2.673], [6.999, 6.574, 5.013], [10.545, 11.162, 7.477]]}}, "structure_relaxed_by_dft": {"cubic_cell_side_angstrom": 11.05, "positions_angstrom": {"O": [[8.038, 7.804, 6.215], [8.283, 6.336, 0.529], [10.682, 10.386, 3.205], [9.327, 0.606, 1.078], [7.322, 2.353, 2.495], [10.416, 3.664, 5.601], [4.885, 6.195, 4.174], [5.699, 8.357, 5.214], [8.189, 5.188, 5.752], [6.24, 0.231, 5.518], [10.701, 0.946, 8.963], [11.041, 6.033, 6.767], [8.867, 3.791, 10.209], [4.795, 10.571, 9.018], [10.448, 7.034, 2.783], [2.663, 5.818, 6.018], [1.843, 0.475, 3.835], [3.794, 10.078, 1.797], [5.438, 6.024, 6.527], [4.017, 0.734, 6.734], [5.113, 4.403, 1.398], [0.445, 9.514, 10.704], [5.36, 6.812, 9.085], [1.852, 0.222, 0.924], [2.283, 2.698, 2.241], [0.573, 3.767, 9.079], [2.628, 1.658, 8.964], [1.045, 5.184, 1.38], [6.23, 9.152, 7.742], [5.183, 3.397, 9.398], [7.988, 2.079, 5.057], [3.722, 8.276, 7.262], [6.6, 2.695, 0.033], [9.135, 8.882, 1.575], [10.913, 2.069, 3.279], [8.308, 1.384, 9.981], [6.646, 3.627, 7.27], [3.416, 6.398, 1.952], [9.726, 4.41, 2.421], [2.852, 3.654, 10.59], [1.151, 4.811, 3.898], [10.647, 8.897, 7.778], [4.133, 3.391, 7.247], [1.601, 8.324, 1.567], [6.496, 1.391, 8.18], [7.055, 5.398, 3.054], [6.445, 11.037, 11.011], [8.984, 2.84, 7.934], [6.727, 10.974, 2.371], [1.473, 10.724, 7.141], [8.241, 9.809, 4.461], [2.633, 9.514, 9.335], [8.199, 7.398, 3.624], [11.04, 2.664, 0.482], [5.543, 2.736, 4.917], [6.374, 8.75, 10.193], [10.644, 0.617, 5.498], [1.694, 3.385, 6.819], [5.999, 7.633, 1.706], [3.346, 5.268, 8.608], [4.04, 8.534, 10.957], [10.419, 8.253, 5.198], [8.348, 10.482, 7.253], [2.622, 7.77, 4.29], [4.261, 1.463, 0.806], [8.756, 9.645, 9.9], [6.933, 5.045, 9.22], [8.87, 6.976, 8.56], [4.613, 1.101, 3.374]], "Si": [[0.212, 0.664, 4.001]], "Ta": [[9.836, 7.488, 6.968], [5.362, 2.079, 6.654], [1.016, 4.754, 5.79], [10.288, 2.63, 9.8], [4.556, 8.636, 9.011], [2.435, 3.585, 8.661], [8.676, 3.411, 6.127], [2.946, 0.043, 8.137], [9.832, 9.994, 0.282], [5.164, 6.062, 2.306], [7.527, 1.229, 0.952], [7.309, 3.028, 9.217], [8.788, 5.992, 2.292], [5.216, 5.05, 8.108], [4.536, 3.136, 0.159], [6.448, 1.33, 3.855], [2.304, 9.517, 0.363], [3.798, 7.26, 5.588], [7.045, 9.566, 5.987], [0.505, 3.521, 2.119], [9.633, 8.828, 3.594], [3.0, 0.921, 2.38]], "Zr": [[7.439, 6.937, 9.858], [5.583, 9.505, 1.086], [7.076, 10.595, 9.039], [1.517, 6.647, 2.653], [6.894, 6.475, 4.958], [10.492, 10.874, 7.314]]}}, "run_times": ["melt and quench on the learned potential PET-MAD-S 1.6 (with VASP's single points, to correct its pressure), 6 runs (98 to 101 atoms): 5,810 to 7,485 s each on 4 vCPUs (AMD EPYC).", "r²SCAN+rVV10 relaxation in VASP, 6 runs (98 to 101 atoms): 368 to 6,227 s each on 16 vCPUs (AMD EPYC, Intel Xeon).", "r²SCAN response to a field in VASP, 4 runs (98 to 101 atoms): 1,475 to 5,356 s each on 16 vCPUs (AMD EPYC, Intel Xeon).", "r²SCAN+rVV10 force constants in VASP, 4 runs (98 to 101 atoms): 580 to 1,008 s each on 16 vCPUs (AMD EPYC, Intel Xeon).", "r²SCAN+rVV10 elastic constants in VASP, 5 runs (98 to 101 atoms): 762 to 1,281 s each on 16 vCPUs (Intel Xeon).", "HSE06 levels in VASP, 4 runs (98 to 101 atoms): 265 to 329 s each on 16 vCPUs (AMD EPYC, Intel Xeon).", "r²SCAN optical spectrum in VASP, 4 runs (98 to 101 atoms): 528 to 1,144 s each on 16 vCPUs (AMD EPYC, Intel Xeon).", "r²SCAN response to a field in VASP (again, by damped steps, as the Born charges had missed their sum rule) (98 atoms): 6,433 s on 16 vCPUs (AMD EPYC).", "r²SCAN+rVV10 elastic constants in VASP, with no result: 3,378 s on 16 vCPUs (AMD EPYC)."]}